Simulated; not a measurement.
{"formula": "YSiF7", "space_group": "P2_1/c", "property": "spin–orbit splittings at the band edges", "method": {"name": "r²SCAN with spin–orbit coupling", "program": "dft", "known_error": "In our tests on 11 semiconductors with no atom heavier than tellurium, r²SCAN's split-off energies were typically 5% under the measured ones (in Carrier and Wei, arXiv:cond-mat/0403409), while its gaps are usually too narrow, and its spin splittings have had only one test against measurement (Sakano et al., arXiv:1205.3005)."}, "notes": ["The bands, and so the gap, were made self-consistent with spin–orbit coupling, with no atom moved.", "The crystal has an inversion, which with time reversal keeps every level twofold, so no band's spins are split.", "Coordinates of k are in the reciprocal axes of the conventional cell.", "The remaining notes are on the crystal's structure and ground state.", "The gap of a halide in r²SCAN is typically 25 to 35% too narrow, by our tests."], "structure": {"cell": {"a": 8.498, "b": 5.166, "c": 11.353, "beta": 118.56}, "sites": [["Y", "4e", 0.1901, 0.2384, 0.2622], ["Si", "4e", 0.2772, 0.7417, 0.0427], ["F", "4e", 0.0371, 0.622, 0.7207], ["F", "4e", 0.0516, 0.7357, 0.9549], ["F", "4e", 0.266, 0.5542, 0.1619], ["F", "4e", 0.2721, 0.0083, 0.1268], ["F", "4e", 0.2862, 0.0305, 0.4622], ["F", "4e", 0.2919, 0.5715, 0.4265], ["F", "4e", 0.4973, 0.2345, 0.3662]], "relaxed_in": "r²SCAN", "starting_structure": "a guess, made by putting other elements into another crystal's structure, and relaxing or resizing it with learned potentials"}, "values": {"r²SCAN_gap_without_the_coupling_eV": 8.65, "r²SCAN_gap_with_the_coupling_eV": 8.65, "valence_top_at": "zone-boundary point k = (0.5, 0, 0)", "conduction_bottom_at": "Γ", "valence_spin_splitting_meV": 0, "valence_spin_splitting_coefficient_α_eV_Å": 0, "conduction_spin_splitting_meV": 0, "conduction_spin_splitting_coefficient_α_eV_Å": 0}, "ground_state": {"method": "r²SCAN", "program": "dft", "energy_above_hull_meV_per_atom": 0, "magnetic_order": "none"}, "notes_on_the_results": {"notes": ["Without the coupling, neither edge is a threefold level that lies clear of the other bands, so no split-off energy is given.", "The remaining notes are on the crystal's structure and ground state.", "An estimate puts this formula's other structure higher. It rests on a stored DFT result in the DFT code's r²SCAN+rVV10, shifted by a fit to the scale of the DFT code's r²SCAN. Only the shift depends on a structure that a learned potential relaxed."]}, "run_times": {"this_property": ["r²SCAN+SOC single point with band energies (36 atoms, 24 k-points, with a search for the band edges over many further k-points): 24 s on 16 vCPUs (AMD EPYC)."]}}